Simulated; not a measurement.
{"formula": "YZrCo2Zn", "space_group": "Imm2", "property": "altermagnetism and spin splitting", "method": {"name": "r²SCAN", "program": "dft", "known_error": "Its classing of a given order agreed with a second analysis for all 137 antiferromagnets in our tests, so it is as sure as the calculated order and structure."}, "notes": ["The remaining notes are on the crystal's structure and ground state.", "r²SCAN puts the magnetic metals Cr, Fe and Co too low in energy beside many of their compounds, so one that has been made can seem unstable, most of all where that element is among its competing phases.", "r²SCAN can give a metal moments that are too large, or that the real one lacks, and can choose the wrong order."], "values": {"is_altermagnet": false, "largest_spin_moment_within_a_sphere_μB": 1.0}, "structure": {"cell": {"a": 4.163, "b": 5.281, "c": 7.737}, "sites": [["Y", "2a", 0, 0, 0], ["Zr", "2a", 0, 0, 0.4212], ["Co", "4d", 0, 0.2867, 0.7086], ["Zn", "2b", 0, 0.5, 0.2041]], "relaxed_in": "r²SCAN", "starting_structure": "a calculated one from the Open Quantum Materials Database"}, "ground_state": {"method": "r²SCAN", "program": "dft", "energy_above_hull_meV_per_atom": 115, "magnetic_order": "antiferromagnetic"}, "notes_on_the_results": {"notes": ["In the calculated order, spins are parallel out to 4.16 Å, and opposed in all of the Co–Co pairs at 4.41 Å and in none at 4.73 Å. The real crystal's pattern can be another.", "It isn't an altermagnet, since a translation takes one spin's atoms to the other's, which makes the two spins' bands the same at every k-point. None of the orders that were searched is one."]}}